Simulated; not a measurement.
{"series": "Permittivity and gap: anatase TiO₂ with 1 M for Ti and 2 Ta for Ti in 16 formula units, in the lowest arrangement found, stress-free", "what_changes": "M", "about": "These values are gathered from the members' own records, and the series may have further members that aren't given here. A pair of members is compared in the methods that have both. The methods disagree on it if two put it in opposite orders, each by more than any stated margin, and it's otherwise too close to tell if one is within that margin. Signs are counted likewise. A percentage is null where the mean size is within the margin. Agreement between methods doesn't show that they're right.", "quantities": [{"quantity": "1000 over the mean static permittivity", "methods_and_checks": ["DFT in VASP at 0 K, in small ordered cells, from structures that the learned potential PET-MAD proposed. Each functional has its own relaxations. A ferroelectric cell's permittivity is that of one frozen domain. So a dopant or strain that makes it more polar can lower it here, and yet raise it at room temperature, by bringing the Curie point nearer. No such permittivity has a check against measurements. Of the checks against measurements that bear on such cells, r²SCAN+rVV10 passed 1 and missed 3, as the members' records say. It missed the check of changes with doping and alloying. A doped cell is one arrangement in one shape of cell, either of which can decide the sign of a change."], "members": [{"member": "Ba", "note": "By formal charges, its ions' shifts give a polarisation in µC/cm² of 4.5 in r²SCAN+rVV10, 4.2 in PBEsol and 4.2 in the LDA. Its own record lists a doubt.", "r²SCAN+rVV10": 29.2, "PBEsol": 26.5, "LDA": 30.4}, {"member": "Be", "note": "By formal charges, its ions' shifts give a polarisation in µC/cm² of 6.2 in r²SCAN+rVV10, 6 in PBEsol and 5.8 in the LDA. Its own record lists a doubt.", "r²SCAN+rVV10": 22.2, "PBEsol": 20.0, "LDA": 23.8}, {"member": "Ca", "note": "As the cell repeats, its added Ca and Ta atoms form endless rows of sites under 4 Å apart. By formal charges, its ions' shifts give a polarisation in µC/cm² of 1.6 in r²SCAN+rVV10, 2.7 in PBEsol and 1.6 in the LDA. Its own record lists a doubt.", "r²SCAN+rVV10": 20.3, "PBEsol": 20.1, "LDA": 18.4}, {"member": "Mg", "note": "As the cell repeats, its added Mg and Ta atoms form endless sheets of sites under 4 Å apart.", "r²SCAN+rVV10": 22.4, "PBEsol": 19.9, "LDA": 24.3}, {"member": "Pb", "note": "By formal charges, its ions' shifts give a polarisation in µC/cm² of 3.7 in r²SCAN+rVV10, 3.7 in PBEsol and 3.5 in the LDA. Its own record lists a doubt.", "r²SCAN+rVV10": 27.6, "PBEsol": 25.6, "LDA": 28.4}, {"member": "Sr", "note": "By formal charges, its ions' shifts give a polarisation in µC/cm² of 1.8 in r²SCAN+rVV10, 1.7 in PBEsol and 1.8 in the LDA.", "r²SCAN+rVV10": 24.5, "PBEsol": 22.6, "LDA": 25.2}, {"member": "Zn", "note": "As the cell repeats, its added Zn and Ta atoms form endless sheets of sites under 4 Å apart.", "r²SCAN+rVV10": 22.0, "PBEsol": 19.7, "LDA": 24.2}], "agreement": {"margin": 0.4, "all methods": {"on_each_member's_sign": {"agree": 7, "disagree": 0}, "on_each_pair's_order": {"agree": 15, "disagree": 0, "too_close_to_tell": 6}}, "PBEsol against r²SCAN+rVV10": {"on_each_member's_sign": {"agree": 7, "disagree": 0}, "on_each_pair's_order": {"agree": 15, "disagree": 0, "too_close_to_tell": 6}, "mean_difference": -1.97, "mean_absolute_difference_as_percent_of_the_mean_size": 8.2, "mean_absolute_difference_in_changes_between_members_as_percent_of_their_mean_size": 22.4}, "LDA against r²SCAN+rVV10": {"on_each_member's_sign": {"agree": 7, "disagree": 0}, "on_each_pair's_order": {"agree": 18, "disagree": 0, "too_close_to_tell": 3}, "mean_difference": 0.929, "mean_absolute_difference_as_percent_of_the_mean_size": 6.1, "mean_absolute_difference_in_changes_between_members_as_percent_of_their_mean_size": 38.6}}}, {"quantity": "the permittivity between fields of ±1 MV/cm along the most polarisable axis", "methods_and_checks": ["DFT in VASP at 0 K, in small ordered cells, from structures that the learned potential PET-MAD proposed. Each functional has its own relaxations. Of the checks against measurements that bear on such cells, r²SCAN+rVV10 passed none and missed 1, as the members' records say. A doped cell is one arrangement in one shape of cell, either of which can decide the sign of a change."], "members": [{"member": "Ba", "note": "Its own record lists a doubt.", "r²SCAN+rVV10": 43.5, "PBEsol": 49.4, "LDA": 41.2}, {"member": "Be", "note": "Its own record lists a doubt.", "r²SCAN+rVV10": 58.3, "PBEsol": 65.3, "LDA": 53.2}, {"member": "Ca", "note": "As the cell repeats, its added Ca and Ta atoms form endless rows of sites under 4 Å apart. The field switches it in r²SCAN+rVV10 and PBEsol. Its own record lists a doubt.", "r²SCAN+rVV10": 82.3, "PBEsol": 86.8, "LDA": 68.2}, {"member": "Mg", "note": "As the cell repeats, its added Mg and Ta atoms form endless sheets of sites under 4 Å apart.", "r²SCAN+rVV10": 54.7, "PBEsol": 61.7, "LDA": 50.2}, {"member": "Pb", "note": "Its own record lists a doubt.", "r²SCAN+rVV10": 46.4, "PBEsol": 50.7, "LDA": 45.3}, {"member": "Sr", "r²SCAN+rVV10": 48.0, "PBEsol": 52.2, "LDA": 47.6}, {"member": "Zn", "note": "As the cell repeats, its added Zn and Ta atoms form endless sheets of sites under 4 Å apart.", "r²SCAN+rVV10": 55.2, "PBEsol": 60.8, "LDA": 49.4}], "agreement": {"margin": 2.0, "all methods": {"on_each_member's_sign": {"agree": 7, "disagree": 0}, "on_each_pair's_order": {"agree": 17, "disagree": 0, "too_close_to_tell": 4}}, "PBEsol against r²SCAN+rVV10": {"on_each_member's_sign": {"agree": 7, "disagree": 0}, "on_each_pair's_order": {"agree": 18, "disagree": 0, "too_close_to_tell": 3}, "mean_difference": 5.5, "mean_absolute_difference_as_percent_of_the_mean_size": 9.9, "mean_absolute_difference_in_changes_between_members_as_percent_of_their_mean_size": 10.3}, "LDA against r²SCAN+rVV10": {"on_each_member's_sign": {"agree": 7, "disagree": 0}, "on_each_pair's_order": {"agree": 18, "disagree": 0, "too_close_to_tell": 3}, "mean_difference": -4.76, "mean_absolute_difference_as_percent_of_the_mean_size": 8.6, "mean_absolute_difference_in_changes_between_members_as_percent_of_their_mean_size": 36.2}}}, {"quantity": "the gap, in eV", "methods_and_checks": ["DFT in VASP at 0 K, in small ordered cells, from structures that the learned potential PET-MAD proposed. Each functional has its own relaxations, but for the hybrids and any G₀W₀, which are on the r²SCAN+rVV10 structures. Of the checks against measurements that bear on such cells, HSE06 passed 1 and missed none, as the members' records say. A doped cell is one arrangement in one shape of cell, either of which can decide the sign of a change."], "members": [{"member": "Ba", "note": "Its own record lists a doubt.", "r²SCAN+rVV10": 2.14, "PBEsol": 1.77, "LDA": 1.7, "HSE06": 3.27, "dielectric-dependent hybrid": 3.29}, {"member": "Be", "note": "Its own record lists a doubt.", "r²SCAN+rVV10": 2.56, "PBEsol": 2.16, "LDA": 2.14, "HSE06": 3.71, "dielectric-dependent hybrid": 3.61}, {"member": "Ca", "note": "As the cell repeats, its added Ca and Ta atoms form endless rows of sites under 4 Å apart. Its own record lists a doubt.", "r²SCAN+rVV10": 2.51, "PBEsol": 2.1, "LDA": 2.11, "HSE06": 3.65, "dielectric-dependent hybrid": 3.58}, {"member": "Mg", "note": "As the cell repeats, its added Mg and Ta atoms form endless sheets of sites under 4 Å apart.", "r²SCAN+rVV10": 2.59, "PBEsol": 2.19, "LDA": 2.16, "HSE06": 3.74, "dielectric-dependent hybrid": 3.66}, {"member": "Pb", "note": "Its own record lists a doubt.", "r²SCAN+rVV10": 1.38, "PBEsol": 1.1, "LDA": 0.94, "HSE06": 2.22, "dielectric-dependent hybrid": 2.31}, {"member": "Sr", "r²SCAN+rVV10": 2.23, "PBEsol": 1.84, "LDA": 1.8, "HSE06": 3.36, "dielectric-dependent hybrid": 3.33}, {"member": "Zn", "note": "As the cell repeats, its added Zn and Ta atoms form endless sheets of sites under 4 Å apart.", "r²SCAN+rVV10": 2.43, "PBEsol": 2.05, "LDA": 1.96, "HSE06": 3.69, "dielectric-dependent hybrid": 3.56}], "agreement": {"margin": 0.02, "all methods": {"on_each_member's_sign": {"agree": 7, "disagree": 0}, "on_each_pair's_order": {"agree": 18, "disagree": 1, "too_close_to_tell": 2}}, "PBEsol against r²SCAN+rVV10": {"on_each_member's_sign": {"agree": 7, "disagree": 0}, "on_each_pair's_order": {"agree": 21, "disagree": 0}, "mean_difference": -0.376, "mean_absolute_difference_as_percent_of_the_mean_size": 16.6, "mean_absolute_difference_in_changes_between_members_as_percent_of_their_mean_size": 9.9}, "LDA against r²SCAN+rVV10": {"on_each_member's_sign": {"agree": 7, "disagree": 0}, "on_each_pair's_order": {"agree": 20, "disagree": 0, "too_close_to_tell": 1}, "mean_difference": -0.433, "mean_absolute_difference_as_percent_of_the_mean_size": 19.1, "mean_absolute_difference_in_changes_between_members_as_percent_of_their_mean_size": 5.5}, "HSE06 against r²SCAN+rVV10": {"on_each_member's_sign": {"agree": 7, "disagree": 0}, "on_each_pair's_order": {"agree": 19, "disagree": 1, "too_close_to_tell": 1}, "mean_difference": 1.11, "mean_absolute_difference_as_percent_of_the_mean_size": 49.2, "mean_absolute_difference_in_changes_between_members_as_percent_of_their_mean_size": 27.8}, "dielectric-dependent hybrid against r²SCAN+rVV10": {"on_each_member's_sign": {"agree": 7, "disagree": 0}, "on_each_pair's_order": {"agree": 20, "disagree": 0, "too_close_to_tell": 1}, "mean_difference": 1.07, "mean_absolute_difference_as_percent_of_the_mean_size": 47.3, "mean_absolute_difference_in_changes_between_members_as_percent_of_their_mean_size": 17.9}}}]}